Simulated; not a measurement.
{"formula": "Cu3SbSe4", "space_group": "I-42m", "property": "dilute substitutional solute", "of": {"solute": "Fe"}, "method": {"name": "r²SCAN supercell, relaxed in a fixed cell and corrected for its strain", "program": "dft", "known_error": "In pure non-magnetic metals, plain r²SCAN missed 22 measured heats of solution by 0.13 eV on average and up to 0.5, 32 changes of volume by 0.6 Å³ and up to 3.8, with transition metals' the worst, and 18 bindings with a vacancy by 0.07 eV and up to 0.2, and all three heats at saturation were 0.3 to 0.7 eV too high; no compound was checked."}, "notes": ["One atom of Fe took the place of one of Sb or Cu or Se in a supercell of 48 atoms that repeats every 10.6 Å, and the atoms were relaxed in the fixed cell. Each of four unlike sites was calculated.", "An element's sites are numbered in the order in which the structure lists them.", "The values leave out spin–orbit coupling.", "The remaining notes are on the crystal's structure and ground state.", "r²SCAN puts Cu's and Ag's filled d levels too high, so such a compound's gap is typically 0.6 to 1.1 eV too narrow, and can close."], "caution": "The crystal's structure or ground state is in some doubt; see the notes after the results.", "values": {"replaces": "Sb", "heat_of_solution_from_its_element_eV": -0.89, "chemical_potential_of_the_replaced_atom_for_that_heat_from_its_element_eV": -0.5, "heat_of_solution_at_saturation_eV": 0.12, "change_of_volume_Å3_per_solute_atom": -18.1, "solute_moment_μB": 3.5}, "structure": {"cell": {"a": 5.665, "c": 11.284}, "sites": [["Cu", "2a", 0, 0, 0], ["Cu", "4d", 0, 0.5, 0.25], ["Sb", "2b", 0, 0, 0.5], ["Se", "8i", 0.2343, 0.2343, 0.1336]], "relaxed_in": "r²SCAN", "starting_structure": "a measured one from the Crystallography Open Database"}, "ground_state": {"method": "r²SCAN", "program": "dft", "energy_above_hull_meV_per_atom": 0, "magnetic_order": "none"}, "notes_on_the_results": {"notes": ["Its heat of solution on Sb is −0.89 eV, counted from ferromagnetic bcc Fe (space group Im-3m), so dissolving it gives off heat. That is for the growth of the host that favours the solute most, with a chemical potential, counted from the element at 0 K, of −0.50 eV for Sb, in equilibrium with solid CuSe from our own calculations and solid Sb₂Se₃ from the Materials Project. The heat would be −0.24 eV on Cu1, −0.19 eV on Cu2 and 2.20 eV on Se, in the growth that favours each. So those differences needn't be site preferences. The Fe prefers the site of Sb to that of Cu1 by 0.66 eV where the host is grown poorest in Sb or Cu, and the site of Sb to that of Cu1 by 0.56 eV where it is poorest in Se. At saturation the heat on Sb is 0.12 eV, with chemical potentials, counted from the elements at 0 K, of −1.01 eV for Fe and −0.50 eV for Sb, in equilibrium with solid CuSe from our own calculations and solid CuFeSe₂ from our own calculations. That heat depends on how stable solid CuSe and solid CuFeSe₂ really are, for which only a predicted structure was used. The higher the heat at saturation, the less dissolves. r²SCAN puts the magnetic metal Fe too low in energy beside many of its compounds, so a heat that is counted from it may be some tenths of an eV too high, above all where the solute loses its moment.", "With the Fe on Sb, relaxing moves the nearest atoms: 4 Se by 0.20 Å inwards. The Fe stays on the site, and as nearest neighbours has 4 Se at 2.41 Å. By the cell's stress and the host's bulk modulus, each atom of Fe would shrink the crystal by 18.1 Å³, or 80% of a mean atom's volume. For the fixed cell's strain, 0.04 eV has been taken off its energy there. For a large misfit, larger cells changed the heats by up to 0.2 eV in our three tests, and may change them by more. The Fe has a moment of 3.47 μB. A real solute's may fluctuate or be screened, which this calculation can't show, and its size and heat depend on it. The cell has a net moment of 3.60 μB, along the solute's.", "On Cu1 the Fe would change the volume by +5.9 Å³, has a moment of 3.23 μB, and has 4 Se at 2.40 Å. On Cu2 it would change the volume by +6.5 Å³, has a moment of 3.25 μB, and has 4 Se at 2.40 Å. On Se it would change the volume by −2.0 Å³, ends 0.71 Å off the site, has a moment of 3.12 μB, and has 1 Se at 2.38 Å and 3 Cu at 2.59 to 2.74 Å.", "No site between the atoms was calculated. Each cell was relaxed again after the Fe had been pushed 0.3 Å off its place, so that no symmetry could hold it. That gained no more than 0.02 eV. A lower form may still have been missed. Zero-point motion and the entropy of vibrations are left out.", "The remaining notes are on the crystal's structure and ground state.", "Learned potentials relaxed some other structures of this formula and put them higher, and DFT didn't calculate them, so one may still be lower."]}, "run_times": {"this_property": ["Choice of a supercell: 3 s on 16 vCPUs (AMD EPYC).", "r²SCAN single point (8 atoms, 900 k-points): 46 s on 16 vCPUs (AMD EPYC).", "r²SCAN single point, 10 runs: from 46 s (8 atoms, 900 k-points) to 16 min (48 atoms, 150 k-points, spin-polarised) on 16 vCPUs (AMD EPYC), summing to 58 min.", "r²SCAN relaxation in a fixed cell, 16 runs (48 atoms, 3×3×3 k-mesh): from 65 s (4 steps) to 13 min (spin-polarised, 10 steps) on 16 vCPUs (AMD EPYC), summing to 68 min.", "Together these used 34 vCPU-hours.", "Its runs, timed or not, include those on the perfect crystal, but not any shared ones behind its elements' energies and its competing phases."]}}